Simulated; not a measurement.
{"formula": "Sc6C2NS2", "space_group": "C2/m", "property": "Bader charges", "method": {"name": "r²SCAN, with Bader's analysis of the density", "program": "our DFT code", "known_error": "In our tests on over 100 crystals, our DFT code's and VASP's mean charges of an element differed by 0.01 e in the median, and by about 0.3 e at most, in perchlorates, where our DFT code's match a calculation with all the electrons."}, "notes": ["Sites are numbered by element in the order of the structure's list, and are given only where an element's atoms differ by 0.05 e or more.", "A Bader charge is not an oxidation state: in a salt it's usually smaller, and in an alloy it also counts how the atoms share the space.", "Our own script averages the atoms' charges, and gives any maximum of the density on a bond between two like atoms of a non-metal or metalloid to those atoms.", "Electrons between the atoms, as in an electride, count as an atom's unless the density has a maximum there."], "values": {"mean_charges_e": {"Sc": 1.6, "C": -2.28, "N": -1.96, "S": -1.53}, "charges_of_unlike_sites_e": {"Sc1": 1.63, "Sc2": 1.58}, "mean_basin_volumes_Å3": {"Sc": 11.9, "C": 18.6, "N": 15.7, "S": 24.3}}, "structure": {"cell": {"a": 5.86, "b": 10.109, "c": 6.161, "beta": 108.58}, "sites": [["Sc", "4i", 0.2624, 0, 0.7954], ["Sc", "8j", 0.2357, 0.1664, 0.2088], ["C", "4g", 0, 0.3317, 0], ["N", "2a", 0, 0, 0], ["S", "4h", 0, 0.1663, 0.5]], "relaxed_in": "r²SCAN", "starting_structure": "a calculated one from the Alexandria database"}, "ground_state": {"method": "r²SCAN", "program": "our DFT code", "energy_above_hull_meV_per_atom": 6, "magnetic_order": "none"}, "run_times": {"this_property": ["Our DFT code, r²SCAN single point with Bader charges (11 atoms, 567 k-points): 17 s on 16 vCPUs (AMD EPYC)."]}}